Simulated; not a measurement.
{"material": "amorphous Zn₇₂Si₂₈ oxide", "family": "amorphous oxide semiconductors", "design": {"base": "Zn", "second": "Si", "second_percent": 28, "third": null, "third_percent": 0, "fourth": null, "fourth_percent": 0}, "nominal_atomic_percent": {"O": 56.14, "Si": 12.28, "Zn": 31.58}, "method": "One cell of this glass, which learned potentials quenched from the melt and DFT then relaxed. One cell's values scatter about the glass's. Springs kept the hot anions from pairing. So fast a quench leaves more disorder than a real glass has, and the composition may really crystallise or unmix. VASP then calculated the cells in r²SCAN+rVV10 at one k-point, without spin. A cell counts as relaxed if no force is over 0.15 eV/Å. A learned potential proposes how the ions follow a strain or a field, and directions in which it slides are pinned. That can leave one cell's modulus a fifth too high. The moduli are Voigt's averages, an upper bound. Neighbours are counted within 1.32 times the cation's usual distance to its three nearest anions, and their means are over the cations. The mean bond length averages each kind of bond's median. The formation energy is from the elements' crystals and molecules, whose runs had their own cutoff and k-meshes, with no correction. The electrons' responses are plain r²SCAN's. ε∞ is from our DFT code, by perturbation theory on a 3×3×3 mesh, with the cells as VASP had relaxed them. The ions' part of κ is VASP's, with Born charges from a finite field at one k-point. The spectrum is VASP's, of independent electrons on a 3×3×3 mesh, with the empty bands raised by HSE06's shift. Tauc's line is fitted where α is 30,000 to 200,000 per cm, and no gap is given where it ends well below the cells' lowest transitions. The index is at 633 nm, from our DFT code's ε∞, with that spectrum's dispersion.", "check_against_measurements": {"summary": "Against measurements on dense films and bulk glasses of oxides and oxynitrides, this method's mean error, and its root-mean-square error in a change, were: density 1% low and 5% (45 cases); Young's modulus 18% low and 21% (29 cases); index 1% high and 3% (34 cases); dielectric constant κ 3% low and 37% (76 cases); Tauc gap 13% low and 23% (31 cases, and 1 with no value). Over amorphous materials of all sorts, they were 1% high and 2% for 50 bond lengths, and 1% high and 13% for 53 coordination numbers. No formation energy or thermal conductivity was compared. Those cases had ε∞ from VASP's finite field at one k-point, so the index and κ with our DFT code's ε∞ haven't been compared with measurements.", "properties": {"density": {"bar": "met", "least_change_taken_as_resolved": "12%"}, "Young's modulus": {"bar": "missed, with an error in a change of 21% (23% among films), against a bar of 11% and 64% for predicting no change", "least_change_taken_as_resolved": "26%"}, "refractive index": {"bar": "missed, with an error in a change of 4.1% among films, against a bar of 3.5% and 19% for predicting no change", "least_change_taken_as_resolved": "7%"}, "dielectric constant κ": {"bar": "missed, with an error in a change of 37% (45% among films), against a bar of 15% and 90% for predicting no change", "least_change_taken_as_resolved": "57%"}, "mean bond length": {"bar": "missed, with an error in a change of 2.7% among films, against a bar of 2% and 22% for predicting no change", "least_change_taken_as_resolved": "4%"}, "mean coordination number": {"bar": "missed, with an error in a change of 13% (15% among films), against a bar of 10% and 69% for predicting no change", "least_change_taken_as_resolved": "17%"}}}, "atoms_in_the_cell": {"O": 55, "Si": 12, "Zn": 31}, "density_g_per_cm3": 4.523, "youngs_modulus_gpa": 81.878, "mean_coordination": 4.349, "mean_bond_length_angstrom": 1.903, "formation_energy_ev_per_atom": -2.055, "static_dielectric_constant": 9.339, "refractive_index": 1.836, "bulk_modulus_gpa": 81.625, "shear_modulus_gpa": 30.716, "electronic_dielectric_constant": 3.284, "hse06_gap_between_levels_at_gamma_ev": 3.428, "failures": [], "structure_from_the_learned_potential": {"cubic_cell_side_angstrom": 10.752, "positions_angstrom": {"O": [[1.375, 0.791, 1.835], [3.319, 2.107, 9.504], [1.432, 3.676, 1.519], [2.569, 8.355, 5.753], [0.129, 0.396, 4.866], [7.112, 9.051, 2.583], [10.358, 5.637, 2.744], [7.479, 5.285, 6.66], [6.995, 8.507, 10.675], [9.759, 2.446, 0.175], [0.49, 1.927, 7.154], [5.56, 2.851, 8.166], [7.603, 4.934, 4.005], [0.128, 5.631, 7.075], [5.966, 6.724, 1.702], [5.423, 7.096, 9.243], [5.395, 3.164, 0.017], [9.316, 2.397, 2.807], [1.866, 6.899, 2.426], [2.057, 7.747, 8.551], [10.457, 8.962, 6.707], [7.295, 1.798, 1.204], [0.506, 6.405, 10.551], [5.955, 6.748, 4.832], [8.581, 7.243, 1.555], [3.78, 5.448, 4.217], [1.872, 8.926, 0.357], [6.077, 0.515, 6.71], [5.249, 9.756, 4.78], [2.162, 4.15, 5.939], [2.765, 1.822, 3.938], [8.959, 3.562, 8.228], [10.62, 3.914, 4.918], [7.198, 8.795, 8.034], [8.87, 0.424, 8.101], [6.352, 1.238, 4.104], [8.5, 7.223, 5.183], [8.202, 6.679, 9.209], [3.031, 0.801, 6.666], [1.02, 6.342, 4.834], [5.731, 3.56, 2.591], [4.157, 0.752, 2.049], [3.983, 5.77, 6.807], [5.559, 0.683, 9.674], [10.601, 8.312, 3.543], [10.599, 8.652, 9.801], [8.212, 2.313, 5.851], [4.669, 3.352, 5.513], [7.634, 4.39, 0.956], [2.955, 6.54, 10.508], [9.486, 0.154, 1.469], [0.686, 0.793, 9.679], [2.558, 9.943, 3.524], [7.965, 10.064, 5.227], [4.49, 8.962, 1.306]], "Si": [[0.769, 5.003, 5.712], [4.923, 2.239, 9.53], [7.363, 6.04, 5.232], [6.922, 7.699, 9.214], [7.097, 7.889, 1.446], [3.708, 4.657, 5.636], [8.92, 1.71, 1.319], [6.474, 0.041, 5.216], [6.524, 3.282, 1.17], [0.531, 6.822, 3.332], [1.44, 7.693, 10.082], [2.692, 0.662, 2.794]], "Zn": [[0.887, 9.309, 4.954], [1.084, 2.226, 0.352], [8.627, 8.595, 3.74], [4.104, 7.207, 5.319], [0.342, 10.19, 0.368], [7.701, 2.856, 4.078], [8.509, 5.388, 2.259], [6.958, 0.006, 8.378], [7.203, 3.381, 7.29], [9.323, 0.631, 6.119], [1.796, 5.425, 0.95], [10.475, 0.567, 3.072], [9.846, 3.123, 6.536], [5.342, 9.876, 2.85], [10.343, 9.941, 8.433], [5.505, 5.482, 3.224], [0.127, 3.724, 2.911], [3.497, 10.024, 5.626], [4.636, 1.862, 6.755], [1.037, 7.525, 6.962], [4.672, 10.566, 0.319], [3.656, 6.53, 8.541], [2.682, 8.585, 2.065], [1.593, 1.757, 5.551], [2.001, 1.328, 8.323], [9.506, 7.15, 10.598], [9.772, 1.973, 9.028], [4.624, 7.188, 0.368], [4.7, 2.365, 3.707], [9.051, 5.471, 7.961], [8.515, 8.555, 6.608]]}}, "structure_relaxed_by_dft": {"cubic_cell_side_angstrom": 10.6, "positions_angstrom": {"O": [[1.248, 0.808, 1.797], [2.976, 2.19, 9.502], [1.587, 3.585, 1.548], [2.504, 8.223, 5.649], [0.005, 0.406, 4.825], [7.096, 9.036, 2.574], [10.238, 5.512, 2.668], [7.366, 5.206, 6.606], [6.943, 8.444, 10.514], [9.786, 2.463, 0.15], [0.288, 1.973, 7.067], [5.266, 2.796, 8.143], [7.614, 4.882, 3.943], [0.17, 5.47, 7.019], [6.05, 6.605, 1.723], [5.476, 6.792, 9.2], [5.146, 3.083, 0.124], [9.137, 2.368, 2.72], [1.857, 6.836, 2.362], [2.174, 7.687, 8.409], [10.333, 8.821, 6.707], [7.233, 1.747, 0.966], [0.638, 6.316, 10.383], [6.0, 6.713, 4.738], [8.555, 7.215, 1.564], [3.802, 5.402, 4.079], [2.201, 8.951, 0.27], [5.847, 0.451, 6.626], [5.071, 9.384, 4.743], [2.264, 4.096, 5.904], [2.679, 1.895, 3.845], [8.653, 3.477, 8.149], [0.007, 3.708, 4.853], [6.943, 8.639, 7.875], [8.61, 0.359, 8.073], [6.084, 0.984, 3.964], [8.54, 7.092, 5.198], [8.263, 6.707, 9.053], [2.855, 0.879, 6.502], [1.019, 6.197, 4.763], [5.858, 3.406, 2.619], [3.966, 0.75, 1.858], [4.066, 5.789, 6.661], [5.092, 0.564, 9.541], [10.469, 8.211, 3.491], [0.035, 8.564, 9.787], [7.894, 2.279, 5.725], [4.763, 3.364, 5.426], [7.5, 4.353, 0.792], [3.018, 6.453, 10.372], [9.32, 0.115, 1.369], [0.652, 0.674, 9.451], [2.463, 9.876, 3.511], [7.788, 9.853, 5.215], [4.571, 8.766, 1.416]], "Si": [[0.834, 4.866, 5.659], [4.609, 2.166, 9.501], [7.361, 5.961, 5.177], [6.877, 7.573, 9.099], [7.068, 7.872, 1.453], [3.771, 4.666, 5.525], [8.849, 1.693, 1.201], [6.253, 10.463, 5.175], [6.446, 3.203, 1.074], [0.531, 6.714, 3.279], [1.602, 7.62, 9.952], [2.585, 0.714, 2.723]], "Zn": [[0.828, 9.199, 4.944], [1.304, 2.238, 0.225], [8.518, 8.473, 3.769], [4.215, 7.303, 5.208], [0.435, 10.084, 0.421], [7.498, 2.82, 3.935], [8.388, 5.314, 2.134], [6.682, 10.588, 8.361], [6.893, 3.363, 7.221], [9.049, 0.64, 6.103], [1.861, 5.316, 0.949], [10.188, 0.474, 3.04], [9.483, 3.164, 6.384], [5.407, 10.052, 2.68], [10.24, 9.837, 8.379], [5.542, 5.413, 3.189], [0.168, 3.608, 2.815], [3.344, 9.937, 5.51], [4.494, 1.859, 6.625], [1.083, 7.382, 6.878], [3.978, 10.114, 0.148], [3.73, 6.434, 8.409], [2.808, 8.439, 2.183], [1.385, 1.857, 5.402], [1.861, 1.32, 8.107], [9.512, 7.089, 10.512], [9.601, 1.942, 8.87], [4.671, 7.002, 0.452], [4.587, 2.37, 3.648], [8.954, 5.352, 7.917], [8.408, 8.421, 6.627]]}}, "run_times": ["r²SCAN response to a field in our DFT code, 4 runs (98 atoms): 23 to 31 s each on one H100."]}